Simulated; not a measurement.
{"formula": "Tl5AsTe", "space_group": "P2_1/m", "property": "Bader charges", "method": {"name": "r²SCAN+rVV10, with Bader's analysis of the density", "program": "our DFT code", "known_error": "In our tests on over 100 crystals, our DFT code's and VASP's mean charges of an element differed by 0.01 e in the median, and by about 0.3 e at most, in perchlorates, where our DFT code's match a calculation with all the electrons."}, "notes": ["Sites are numbered by element in the order of the structure's list, and are given only where an element's atoms differ by 0.05 e or more.", "A Bader charge is not an oxidation state: in a salt it's usually smaller, and in an alloy it also counts how the atoms share the space.", "Our own script averages the atoms' charges, and gives any maximum of the density on a bond between two like atoms of a non-metal or metalloid to those atoms.", "Electrons between the atoms, as in an electride, count as an atom's unless the density has a maximum there.", "The values leave out spin–orbit coupling."], "values": {"mean_charges_e": {"Tl": 0.29, "As": -0.75, "Te": -0.7}, "charges_of_unlike_sites_e": {"Tl1": 0.32, "Tl2": 0.3, "Tl3": 0.3, "Tl4": 0.21, "Tl5": 0.33}, "mean_basin_volumes_Å3": {"Tl": 31.6, "As": 28.5, "Te": 37.9}}, "structure": {"cell": {"a": 8.135, "b": 4.504, "c": 12.235, "beta": 89.83}, "sites": [["Tl", "2e", 0.0616, 0.25, 0.1475], ["Tl", "2e", 0.3031, 0.25, 0.8204], ["Tl", "2e", 0.3816, 0.25, 0.3903], ["Tl", "2e", 0.6966, 0.25, 0.9653], ["Tl", "2e", 0.8198, 0.25, 0.4008], ["As", "2e", 0.4534, 0.25, 0.1563], ["Te", "2e", 0.9011, 0.25, 0.6531]], "relaxed_in": "r²SCAN+rVV10", "starting_structure": "a calculated one from the Alexandria database"}, "ground_state": {"method": "r²SCAN+rVV10", "program": "our DFT code", "energy_above_hull_meV_per_atom": 38, "magnetic_order": "none"}, "notes_on_the_results": {"notes": ["The remaining notes are on the crystal's structure and ground state.", "Spin–orbit coupling takes the ground state's density of states at the Fermi level from 0.17 to 0.21 per eV per atom."]}, "run_times": {"this_property": ["Our DFT code, r²SCAN+rVV10 single point with Bader charges (14 atoms, 192 k-points): 35 s on 16 vCPUs (Intel Xeon)."]}}